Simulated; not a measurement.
{"formula": "TlSb2Cl7", "space_group": "P-1", "property": "electric field gradients and quadrupole couplings", "method": {"name": "r²SCAN+rVV10", "program": "dft", "known_error": "In our tests on 74 crystals, 83 quadrupole couplings of various elements lay typically 10% from the measured ones, and within 25% four times in five, though small ones can be far off."}, "notes": ["The gradients are for atoms at rest. Vzz is the tensor's principal value of largest size. A coupling is the size of eQVzz/h, for the isotope's tabulated quadrupole moment Q (Stone, IAEA, INDC(NDS)-0833, 2021). A site's number counts its element's sites in the structure's order.", "Spin–orbit coupling is left out, which can move the gradients at and beside Tl and Sb. In our tests it moved some heavy elements' by next to nothing, and Bi's in Bi₂Se₃ by over half.", "We haven't compared a gradient at Tl with measurement, so the known error doesn't cover it.", "The remaining notes are on the crystal's structure and ground state.", "Without spin–orbit coupling, the gap in r²SCAN+rVV10 of a halide of Tl or Pb is typically about 10% too narrow.", "With spin–orbit coupling a gap in r²SCAN+rVV10 is usually too narrow, so it needn't be nearer the real one than the gap without."], "caution": "Some of these results are doubtful; see the notes after them.", "structure": {"cell": {"a": 6.793, "b": 8.869, "c": 10.587, "alpha": 76.16, "beta": 74.45, "gamma": 73.47}, "sites": [["Tl", "2i", 0.0927, 0.1717, 0.1401], ["Sb", "2i", 0.2963, 0.643, 0.1517], ["Sb", "2i", 0.4682, 0.2532, 0.5021], ["Cl", "2i", 0.0815, 0.2507, 0.8108], ["Cl", "2i", 0.222, 0.334, 0.3371], ["Cl", "2i", 0.2526, 0.5041, 0.9834], ["Cl", "2i", 0.2646, 0.8495, 0.3311], ["Cl", "2i", 0.2981, 0.9483, 0.624], ["Cl", "2i", 0.3227, 0.5628, 0.6374], ["Cl", "2i", 0.3536, 0.8688, 0.9737]], "relaxed_in": "r²SCAN+rVV10", "starting_structure": "a guess, made by putting other elements into another crystal's structure, and relaxing or resizing it with learned potentials"}, "values": {"sites": {"Tl": {"Vzz_1e21_V_per_m2": 4.06, "asymmetry": 1.0}, "Sb1": {"Vzz_1e21_V_per_m2": -18.1, "asymmetry": 0.21, "isotope": "121Sb", "quadrupole_coupling_size_MHz": 237, "highest_NQR_line_MHz": 70.6}, "Sb2": {"Vzz_1e21_V_per_m2": -17.8, "asymmetry": 0.2, "isotope": "121Sb", "quadrupole_coupling_size_MHz": 233, "highest_NQR_line_MHz": 69.4}, "Cl1": {"Vzz_1e21_V_per_m2": 18.6, "asymmetry": 0.14, "Vzz_axis": "towards a neighbouring Sb", "isotope": "35Cl", "quadrupole_coupling_size_MHz": 36.7, "highest_NQR_line_MHz": 18.4}, "Cl2": {"Vzz_1e21_V_per_m2": 11.6, "asymmetry": 0.56, "Vzz_axis": "towards a neighbouring Sb", "isotope": "35Cl", "quadrupole_coupling_size_MHz": 22.9, "highest_NQR_line_MHz": 12.1}, "Cl3": {"Vzz_1e21_V_per_m2": 13.5, "asymmetry": 0.17, "Vzz_axis": "towards a neighbouring Sb", "isotope": "35Cl", "quadrupole_coupling_size_MHz": 26.7, "highest_NQR_line_MHz": 13.4}, "Cl4": {"Vzz_1e21_V_per_m2": 9.54, "asymmetry": 0.84, "Vzz_axis": "at 16° to its shortest bond (to Sb)", "isotope": "35Cl", "quadrupole_coupling_size_MHz": 18.8, "highest_NQR_line_MHz": 10.5}, "Cl5": {"Vzz_1e21_V_per_m2": 18.0, "asymmetry": 0.39, "Vzz_axis": "towards a neighbouring Sb", "isotope": "35Cl", "quadrupole_coupling_size_MHz": 35.5, "highest_NQR_line_MHz": 18.2}, "Cl6": {"Vzz_1e21_V_per_m2": 17.6, "asymmetry": 0.18, "Vzz_axis": "towards a neighbouring Sb", "isotope": "35Cl", "quadrupole_coupling_size_MHz": 34.8, "highest_NQR_line_MHz": 17.5}, "Cl7": {"Vzz_1e21_V_per_m2": 17.0, "asymmetry": 0.1, "Vzz_axis": "towards a neighbouring Sb", "isotope": "35Cl", "quadrupole_coupling_size_MHz": 33.6, "highest_NQR_line_MHz": 16.8}}}, "ground_state": {"method": "r²SCAN+rVV10", "program": "dft", "energy_above_hull_meV_per_atom": 3, "magnetic_order": "none"}, "notes_on_the_results": {"notes": ["By Löwdin's projections, Cl1's p orbital along the axis of Vzz holds 1.57 electrons, and the two across it 1.91 each on average; Cl5's p orbital along the axis of Vzz holds 1.56 electrons, and the two across it 1.90 each on average; Cl6's p orbital along the axis of Vzz holds 1.57 electrons, and the two across it 1.91 each on average. These counts move charge from anions to cations, so they compare only between sites with like neighbours, and to about 0.03 electron. In our tests such counts followed large changes of a gradient, but not always those of about 10%.", "Where the asymmetry is near 1, Vzz's sign and axis say little."]}, "run_times": {"this_property": ["r²SCAN+rVV10 single point with electric field gradients (20 atoms, 72 k-points): 30 s on 16 vCPUs (Intel Xeon).", "r²SCAN+rVV10 single point (20 atoms, 72 k-points): 38 s on 16 vCPUs (Intel Xeon).", "Together these used 18 vCPU-minutes."]}}